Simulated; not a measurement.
{"material": "amorphous SiO₂/largely crystalline HfO₂ with an oxide layer of 75% Al and 25% Po", "family": "dipole layers between amorphous silica and largely crystalline hafnia", "design": {"dopant": "Po", "codopant": "Al", "share": 75}, "added_cations_1e14_per_cm2": {"Al": 5.44, "Po": 1.81}, "method": "Learned potentials made this structure. NEP89 quenched the two films, and PET-MAD relaxed them, and then, with every mass set to 25 u, melted the middle of the stack at 5000 K, held it at 3200 K for 4.5 ps, cooled it to 1400 K in 9 ps and then to 100 K, and relaxed it. r²SCAN at 500 eV (PAW, Γ point, dipole correction) then relaxed it for up to 12 steps, towards 0.12 eV/Å. Atoms tagged 0 stayed where the potentials put them, and those tagged 2 moved as one body. The undoped stacks' and crystalline oxides' values were calculated beforehand in the DFT code, with the same PAW files. A threshold shift is the vacuum step of a blank, which is the same stack with a layer of HfO₂, less this stack's.", "check_against_measurements": "This method missed its check: for six elements, differences between mean shifts were 0.32 V off, where 0.25 was allowed and predicting no change gives 0.44. That supports a large change's direction, and not its size. The other quantities are unchecked. Measured with Al alone, in other stacks: +40 mV for each 10¹⁴/cm² (Suarez-Segovia et al., IEEE Electron Device Letters), and +0.12 V for 0.56 nm of its oxide (Zheng et al., IEEE Transactions on Electron Devices, 2022). No measured shift was compared for Po.", "limits": "There is no silicon channel, gate metal or fixed charge, and the layer was put at the interface by hand. The potentials have no explicit long-range electrostatics. PET-MAD's energies favour large dipoles more than r²SCAN's do, so it probably exaggerates differences between layers. The slab's free faces can set its gap. The melt's height is fixed by an assumed volume for each oxide, which the added thickness mostly repeats.", "note": "This is one small glass. Its step scatters from glass to glass by 0.6 to 1.2 V, depending on the layer, so only the mean of many is a prediction. A state's shares are as the DFT code divides it among the atoms, and another division would give other shares.", "zero_of_the_shifts": "The blank only adds HfO₂ to HfO₂, which should shift nothing, yet its vacuum step lies 0.26 ± 0.05 V from that of the stack with no layer, for an unknown cause. So the zero of these shifts is unsure by about that much, and those from the blank were mostly more negative than the measured ones.", "threshold_shift_of_all_cells_V": {"mean": -0.368, "standard_error": 0.079, "cells": 126, "mean_from_the_stack_with_no_layer": -0.106}, "r2SCAN": {"vacuum_step_hafnia_less_silica_eV": -2.554, "slab_gap_eV": 3.109, "highest_filled_state_shares": {"O": 0.95, "Si": 0.04, "Hf": 0.0, "Al": 0.01, "Po": 0.0}, "lowest_empty_state_shares": {"O": 0.45, "Si": 0.02, "Hf": 0.06, "Al": 0.01, "Po": 0.46}, "threshold_shift_V": 0.61, "largest_force_left_eV_per_angstrom": 0.346, "dopants": {"Al": {"effective_coordination_number": 4.06, "oxygen_bond_angstrom": 1.786, "share_of_its_oxygens_on_Si": 0.45, "share_of_its_oxygens_on_Hf": 0.5}, "Po": {"effective_coordination_number": 3.5, "oxygen_bond_angstrom": 2.103, "share_of_its_oxygens_on_Si": 0.14, "share_of_its_oxygens_on_Hf": 0.86}}, "Si_O_Si_bridges": 43, "oxygens_on_one_Si": 10, "O_O_bonds": 0}, "structure_from_the_learned_potentials": {"cell_angstrom": [10.5, 10.5, 29.0], "elements": "O O O O O Si Si O Si Si Si Si O O O O O O Si O O O Si O Si Si O Si Si O O O O O O Si O O O O Si O O O O Si Si Si O O O Si Si Si O O O O O O O Si O O O Si O O Si Si O O Hf Hf O Hf Hf O Hf O O O O O Hf O O O O Hf O O Hf Hf Hf Hf Hf O Hf O O Hf Hf O O O O O O O O Hf O O Hf O Hf O O O O O Hf O O Hf O O O O O Hf O O O O Hf O Hf O O O Hf O O O O Al O O Al Po Al O Al Al O O O O O O Po Al O", "tags": "111000101010110100111100010011000101110011101011010100111101110001110000212121122211121111122121111122212111222222222221211111122122211121121222111111111111111111111", "positions_angstrom": [[7.544, 0.75, 10.02], [1.21, 7.912, 9.685], [3.521, 6.633, 14.751], [3.056, 2.138, 5.398], [9.836, 2.84, 7.69], [6.588, 8.017, 8.647], [9.176, 8.082, 11.526], [6.633, 6.939, 7.443], [2.761, 8.235, 9.419], [5.746, 5.693, 6.955], [5.752, 3.577, 11.489], [9.728, 3.36, 6.136], [8.759, 1.433, 12.257], [1.046, 7.881, 15.326], [7.892, 8.933, 8.493], [1.991, 10.212, 11.359], [4.562, 0.267, 6.565], [6.863, 2.815, 7.63], [6.498, 6.641, 11.519], [2.759, 2.196, 11.398], [6.468, 2.264, 12.1], [6.406, 7.19, 9.996], [1.737, 2.535, 6.231], [1.404, 1.349, 7.307], [3.181, 6.99, 6.81], [0.552, 6.469, 9.992], [0.522, 5.616, 8.64], [4.098, 9.515, 7.432], [9.826, 2.424, 12.883], [0.542, 9.288, 17.88], [2.936, 9.624, 8.583], [5.341, 8.984, 8.321], [10.031, 4.957, 6.261], [0.674, 1.531, 12.654], [1.696, 6.51, 6.409], [1.456, 1.221, 11.243], [3.53, 8.276, 10.817], [2.259, 8.299, 13.187], [3.284, 7.019, 8.445], [5.412, 4.876, 8.316], [3.043, 9.195, 12.084], [0.642, 1.524, 9.837], [6.56, 4.996, 11.521], [1.871, 3.975, 7.0], [4.46, 3.831, 12.426], [6.883, 3.196, 6.036], [0.755, 4.845, 12.441], [3.131, 2.974, 12.774], [3.531, 8.483, 6.309], [1.982, 4.049, 13.159], [0.426, 2.668, 5.276], [2.636, 7.956, 14.73], [5.512, 3.273, 8.431], [0.095, 1.511, 8.263], [9.6, 6.825, 10.559], [9.241, 9.42, 10.597], [1.326, 5.604, 11.125], [0.165, 5.751, 13.588], [6.562, 4.777, 5.906], [4.302, 9.836, 12.831], [6.906, 10.082, 12.291], [8.545, 10.151, 9.327], [9.449, 0.382, 8.165], [4.343, 6.039, 6.23], [8.344, 2.953, 5.428], [7.357, 0.955, 11.653], [5.427, 3.025, 9.997], [5.398, 7.282, 12.468], [0.892, 5.282, 7.101], [4.426, 1.811, 6.188], [4.299, 2.592, 7.612], [5.72, 2.302, 5.34], [7.392, 1.838, 23.294], [0.441, 2.992, 19.616], [2.139, 0.695, 23.714], [0.406, 8.023, 19.613], [3.891, 1.845, 23.294], [7.622, 1.007, 18.812], [9.289, 0.3, 17.747], [2.136, 5.948, 23.722], [0.389, 3.098, 21.715], [9.139, 8.388, 23.663], [5.683, 9.566, 20.028], [9.075, 9.381, 19.829], [3.844, 3.115, 19.649], [5.644, 0.694, 23.717], [2.603, 4.772, 16.205], [7.813, 7.405, 12.125], [5.259, 0.752, 16.201], [7.28, 2.915, 19.517], [9.091, 3.745, 19.95], [0.386, 5.624, 21.907], [3.887, 7.098, 23.292], [1.921, 0.331, 18.25], [9.14, 9.756, 22.185], [5.652, 5.704, 18.288], [7.706, 7.84, 19.708], [5.786, 4.3, 20.055], [7.264, 7.633, 16.149], [9.293, 6.83, 20.067], [9.137, 5.946, 23.725], [0.388, 1.841, 23.295], [5.64, 9.759, 22.189], [5.327, 1.889, 19.263], [5.639, 5.95, 23.721], [2.021, 9.544, 20.035], [5.804, 6.057, 16.19], [0.788, 3.837, 17.779], [7.392, 0.373, 21.897], [5.638, 3.137, 23.669], [9.14, 3.133, 23.677], [2.138, 9.762, 22.185], [2.136, 8.39, 23.658], [0.388, 8.35, 21.705], [7.39, 7.095, 23.294], [0.388, 0.376, 21.899], [9.139, 4.505, 22.202], [7.398, 3.096, 21.716], [5.635, 8.391, 23.664], [2.93, 1.93, 16.85], [3.89, 8.35, 21.706], [9.48, 2.868, 14.424], [2.19, 5.603, 18.185], [2.188, 7.007, 19.789], [0.509, 1.082, 16.759], [5.74, 0.152, 18.356], [0.501, 6.766, 17.845], [7.394, 8.345, 21.707], [3.888, 5.623, 21.909], [2.064, 4.368, 20.016], [3.892, 0.376, 21.901], [5.639, 4.511, 22.199], [2.141, 3.136, 23.669], [10.432, 1.159, 19.185], [7.457, 6.758, 17.987], [7.092, 3.859, 17.724], [0.387, 7.097, 23.291], [3.763, 9.936, 18.252], [3.871, 8.229, 19.523], [9.138, 0.69, 23.715], [6.041, 8.974, 17.21], [7.391, 5.622, 21.908], [2.136, 4.509, 22.198], [3.891, 3.098, 21.712], [3.86, 6.875, 17.94], [10.102, 3.772, 12.004], [4.014, 4.416, 18.216], [4.26, 5.277, 15.541], [3.363, 9.134, 15.559], [8.764, 8.989, 16.979], [4.257, 2.069, 15.618], [1.337, 2.968, 15.95], [5.803, 8.93, 12.966], [10.011, 8.414, 12.838], [10.305, 7.312, 14.103], [5.02, 9.532, 15.785], [3.284, 2.109, 14.153], [6.197, 8.742, 14.715], [9.124, 7.152, 15.439], [5.641, 7.046, 19.789], [2.317, 1.836, 19.536], [8.222, 1.529, 16.419], [7.58, 3.242, 15.698], [10.335, 7.973, 16.692], [5.125, 3.606, 15.504]]}, "structure_after_r2SCAN": {"cell_angstrom": [10.5, 10.5, 29.0], "elements": "O O O O O Si Si O Si Si Si Si O O O O O O Si O O O Si O Si Si O Si Si O O O O O O Si O O O O Si O O O O Si Si Si O O O Si Si Si O O O O O O O Si O O O Si O O Si Si O O Hf Hf O Hf Hf O Hf O O O O O Hf O O O O Hf O O Hf Hf Hf Hf Hf O Hf O O Hf Hf O O O O O O O O Hf O O Hf O Hf O O O O O Hf O O Hf O O O O O Hf O O O O Hf O Hf O O O Hf O O O O Al O O Al Po Al O Al Al O O O O O O Po Al O", "tags": "111000101010110100111100010011000101110011101011010100111101110001110000212121122211121111122121111122212111222222222221211111122122211121121222111111111111111111111", "positions_angstrom": [[7.601, 0.831, 10.02], [1.219, 7.901, 9.726], [3.751, 6.817, 14.75], [3.056, 2.138, 5.398], [9.836, 2.84, 7.69], [6.588, 8.017, 8.647], [9.19, 8.097, 11.482], [6.633, 6.939, 7.443], [2.762, 8.23, 9.411], [5.746, 5.693, 6.955], [5.768, 3.616, 11.452], [9.728, 3.36, 6.136], [8.683, 1.374, 12.447], [1.241, 7.935, 15.319], [7.892, 8.933, 8.493], [2.032, 10.245, 11.337], [4.562, 0.267, 6.565], [6.863, 2.815, 7.63], [6.541, 6.654, 11.518], [2.705, 2.274, 11.322], [6.477, 2.31, 12.109], [6.426, 7.224, 10.014], [1.737, 2.535, 6.231], [1.404, 1.349, 7.307], [3.181, 6.99, 6.81], [0.505, 6.477, 9.976], [0.522, 5.616, 8.64], [4.098, 9.515, 7.432], [9.828, 2.339, 12.949], [0.844, 9.467, 17.735], [2.936, 9.624, 8.583], [5.341, 8.984, 8.321], [10.031, 4.957, 6.261], [0.669, 1.501, 12.63], [1.696, 6.51, 6.409], [1.459, 1.233, 11.209], [3.548, 8.279, 10.803], [2.307, 8.327, 13.174], [3.284, 7.019, 8.445], [5.412, 4.876, 8.316], [3.073, 9.216, 12.048], [0.604, 1.53, 9.845], [6.611, 5.011, 11.479], [1.871, 3.975, 7.0], [4.435, 3.928, 12.309], [6.883, 3.196, 6.036], [0.659, 4.868, 12.51], [3.123, 3.064, 12.671], [3.531, 8.483, 6.309], [1.939, 4.077, 13.14], [0.426, 2.668, 5.276], [2.802, 8.085, 14.713], [5.512, 3.273, 8.431], [0.095, 1.511, 8.263], [9.531, 6.867, 10.456], [9.224, 9.461, 10.6], [1.172, 5.603, 11.17], [0.125, 5.777, 13.693], [6.562, 4.777, 5.906], [4.328, 9.847, 12.803], [6.863, 10.086, 12.187], [8.538, 10.17, 9.314], [9.449, 0.382, 8.165], [4.343, 6.039, 6.23], [8.344, 2.953, 5.428], [7.342, 0.981, 11.64], [5.438, 3.007, 9.994], [5.438, 7.278, 12.473], [0.892, 5.282, 7.101], [4.426, 1.811, 6.188], [4.299, 2.592, 7.612], [5.72, 2.302, 5.34], [7.799, 2.135, 23.13], [0.853, 3.202, 19.504], [2.546, 0.992, 23.549], [0.776, 8.237, 19.517], [4.298, 2.142, 23.13], [8.092, 1.311, 18.978], [9.638, 0.352, 17.935], [2.543, 6.246, 23.557], [0.796, 3.395, 21.551], [9.546, 8.685, 23.499], [6.097, 9.93, 19.822], [9.534, 9.703, 19.814], [4.267, 3.348, 19.471], [6.051, 0.992, 23.553], [2.785, 4.942, 16.111], [7.856, 7.42, 12.146], [5.489, 0.95, 15.904], [7.754, 3.25, 19.291], [9.516, 4.043, 19.793], [0.794, 5.921, 21.743], [4.294, 7.396, 23.127], [2.266, 0.576, 18.072], [9.547, 10.053, 22.021], [5.819, 6.06, 18.234], [8.076, 8.124, 19.45], [6.187, 4.575, 19.823], [7.402, 7.755, 16.101], [9.625, 7.124, 19.928], [9.544, 6.244, 23.56], [0.796, 2.138, 23.13], [6.048, 10.056, 22.024], [5.731, 2.266, 18.706], [6.046, 6.248, 23.557], [2.431, 9.818, 19.849], [6.003, 6.208, 16.127], [1.038, 4.059, 17.693], [7.799, 0.67, 21.732], [6.046, 3.434, 23.504], [9.547, 3.43, 23.513], [2.545, 10.059, 22.021], [2.543, 8.687, 23.493], [0.795, 8.647, 21.54], [7.797, 7.392, 23.129], [0.795, 0.674, 21.735], [9.546, 4.802, 22.038], [7.806, 3.393, 21.551], [6.042, 8.688, 23.499], [3.098, 2.096, 16.669], [4.297, 8.648, 21.541], [9.558, 2.674, 14.57], [2.48, 5.827, 18.082], [2.543, 7.263, 19.69], [0.651, 1.313, 16.705], [6.268, 0.443, 18.111], [0.78, 6.916, 17.798], [7.801, 8.642, 21.543], [4.295, 5.92, 21.744], [2.454, 4.606, 19.865], [4.3, 0.674, 21.737], [6.046, 4.808, 22.035], [2.548, 3.433, 23.505], [10.909, 1.35, 19.141], [7.699, 6.759, 17.906], [7.896, 3.648, 17.262], [0.794, 7.394, 23.127], [4.169, 10.284, 18.059], [4.224, 8.6, 19.358], [9.545, 0.987, 23.551], [6.22, 9.109, 17.116], [7.798, 5.92, 21.743], [2.543, 4.806, 22.034], [4.298, 3.395, 21.548], [4.109, 7.188, 17.832], [9.994, 3.761, 12.181], [4.308, 4.669, 18.042], [4.467, 5.396, 15.464], [3.47, 9.327, 15.512], [8.896, 8.912, 17.483], [4.363, 2.226, 15.407], [1.487, 3.168, 15.887], [5.821, 8.934, 12.934], [10.132, 8.407, 12.719], [10.516, 7.444, 14.06], [5.145, 9.676, 15.74], [3.33, 2.172, 14.009], [6.291, 8.83, 14.663], [9.314, 7.581, 15.404], [5.96, 7.418, 19.676], [2.754, 2.09, 19.338], [8.072, 0.861, 16.527], [7.622, 2.568, 15.55], [10.545, 8.089, 16.692], [5.217, 3.746, 15.329]]}, "run_times": ["melt and quench of 2 cells with the learned potential PET-MAD, 64 runs (165 atoms): 3,810 to 7,407 s each on 4 vCPUs (AMD EPYC).", "r²SCAN relaxation, 127 runs (165 atoms): 298 to 1,766 s each on 16 vCPUs (AMD EPYC, Intel Xeon).", "HSE06 single point, 4 runs (165 atoms): 636 to 881 s each on 16 vCPUs (AMD EPYC, Intel Xeon)."]}